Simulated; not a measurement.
{"formula": "SrSb2F12", "space_group": "P-1", "property": "point defect", "of": {"defect": "Sr on Sb's site"}, "method": {"name": "r²SCAN+rVV10 supercell at one k-point, searched from several starting structures in PBEsol, corrected for its size, and set against HSE06's band edges", "program": "VASP 6.6.1, with our DFT code for the band edges and the permittivity, and pydefect 0.10.1 for the correction"}, "notes": ["Charges from +3 to −3 were calculated, in a supercell of 60 atoms whose images lie 9.6 Å apart. There, at one mean-value k-point, away from Γ, VASP relaxed 27 defect structures with PBEsol, and then, with r²SCAN+rVV10, the best at each charge that the defect held. A relaxation stops, often at its first step in the second functional, once it is predicted to gain under 4 meV more in the first or 8 meV in the second, and that gain is counted. One that runs out of steps may have up to 50 meV left. The size correction (after Kumagai and Oba) uses a static permittivity of 5.1 to 7.5 by axis.", "The remaining notes are on the crystal's structure and ground state.", "The gap of a halide in r²SCAN+rVV10 is typically 25 to 35% too narrow, by our tests."], "caution": "Some of these results are doubtful; see the notes after them.", "structure": {"cell": {"a": 4.785, "b": 4.815, "c": 8.762, "alpha": 100.92, "beta": 91.37, "gamma": 97.77}, "sites": [["Sr", "1a", 0, 0, 0], ["Sb", "2i", 0.4113, 0.3062, 0.7246], ["F", "2i", 0.1704, 0.9541, 0.717], ["F", "2i", 0.1295, 0.4531, 0.8615], ["F", "2i", 0.2404, 0.4049, 0.555], ["F", "2i", 0.3559, 0.3358, 0.2115], ["F", "2i", 0.3041, 0.8594, 0.3832], ["F", "2i", 0.4425, 0.7946, 0.0872]], "relaxed_in": "r²SCAN+rVV10", "starting_structure": "a guess, made by putting other elements into another crystal's structure, and relaxing or resizing it with learned potentials"}, "values": {"stable_charges": null, "transition_levels": null, "formation_energy_with_fermi_level_at_valence_band_top_eV": null, "formation_energy_with_fermi_level_in_mid_gap_eV": null}, "ground_state": {"method": "r²SCAN+rVV10", "program": "our DFT code", "energy_above_hull_meV_per_atom": 0, "magnetic_order": "none"}, "notes_on_the_results": {"notes": ["The band edges are HSE06's, by our DFT code, 7.2 eV apart. Aligned by the mean electrostatic potential, HSE06's valence-band top lies 1.13 eV below r²SCAN+rVV10's, and its conduction-band bottom 0.50 eV above r²SCAN+rVV10's, whose gap is 5.61 eV with the supercell's settings. These values leave out spin–orbit coupling, which hardly changes the ground state's gap. Unless it is said below, a deep level stays put while those edges move, so its depth changes by that edge's shift.", "The defect's levels aren't settled, since at a charge of +1 a run didn't finish or didn't settle, and at a charge of +3 and −1 the whole cell rearranged. Started from the same rearrangement, the perfect supercell gains nothing that matters in PBEsol, so the rearrangement is the defect's own, and reaches too far for this cell.", "The study goes on without counting those runs of the defect, so none of the numbers below is settled. That leaves no calculated state at a charge of +3, though one there may be stable. It may lie far lower, so any formation energy below may be far too high, and any charge beyond those that were calculated is a guess. As the Fermi level rises through the gap, the defect's charge goes from +2 to 0, then −2, then −3. (+2/0) lies 2.51 eV above the valence-band top and 4.73 eV below the conduction-band bottom. It takes more than one electron at once, but there the charge +1 lies 0.06 eV higher, so near that a negative U isn't shown. (0/−2) lies 2.86 eV above the valence-band top and 4.38 eV below the conduction-band bottom. It takes more than one electron at once, but there the charge −1 lies 0.01 eV higher, so near that a negative U isn't shown. (−2/−3) lies 4.49 eV above the valence-band top and 2.75 eV below the conduction-band bottom.", "At a charge of −3, it has 6 F at 2.34 to 2.53 Å, where Sb had 6 F at 1.85 to 1.95 Å, and lies 0.4 Å off the site, and 2 F atoms have moved 1.0 to 1.3 Å away from the defect's site. At a charge of −2, with one unpaired electron and 96% of the atoms' spin on two F, it has 6 F at 2.30 to 2.53 Å, where Sb had 6 F at 1.85 to 1.95 Å, and lies 0.6 Å off the site, and one F atom has moved 1.3 Å away from the defect's site. At a charge of 0, with three unpaired electrons and 89% of the atoms' spin on four F, it has 7 F at 2.37 to 2.63 Å, where Sb had 6 F at 1.85 to 1.95 Å (of which 1 F is now 2.98 Å away), and lies 1.4 Å off the site, and one F atom has moved 1.7 Å away from the defect's site. At a charge of +2, with one unpaired electron and 77% of the atoms' spin on two F, it has 10 F at 2.50 to 2.98 Å, where Sb had 6 F at 1.85 to 1.95 Å (of which 4 F are now 3.13 to 4.30 Å away), and lies 2.2 Å off the site, and 2 F atoms have moved 2.4 to 2.5 Å off their sites, and two F have formed a bond of 1.43 Å.", "Formation energy, not settled: 4.16 eV with the Fermi level in mid-gap (0.66 eV at the valence-band top and −5.83 eV at the conduction-band bottom), under the conditions of growth that favour the defect most, with chemical potentials, counted from the elements at 0 K, of −10.83 eV for Sr and −9.88 eV for Sb, in equilibrium with F₂ gas at 1000 K and 1 bar and solid SrSbF₇ (structure by analogy). Under the conditions that favour it least, it costs 5.18 eV more. Where the energy is below zero, the defect would form until it had moved the Fermi level.", "At a charge of 0 the defect can capture an electron from the conduction-band bottom, which frees 4.38 eV. Its luminescence isn't settled, since its levels aren't, so these numbers are only for information. The atoms then move, by 15.2 amu^½ Å in mass-weighted distance, and give 1.88 eV to phonons, so the emission peaks at 2.50 eV. Of that relaxation, 0.60 eV is the correction for the cell's size, mostly for the ions' polarisation beyond it. The motion and its forces are only those within the cell. By the forces that set off that motion, the phonons' mean energy is 29 meV, and so the Huang–Rhys factor is 64. That makes the band 0.55 eV wide at half its height in the cold, and 0.77 eV at 300 K. The two states' parabolas cross 0.83 eV up, which is the classical barrier to capture without light. Any error in HSE06's gap passes into these energies. This capture is at the level (0/−1), 2.87 eV above the valence-band top and 4.38 eV below the conduction-band bottom. That isn't among the levels above, since the state at a charge of −1 misses being stable by 0.01 eV where it comes nearest. In that state, with two unpaired electrons and 96% of the atoms' spin on four F, it has 7 F at 2.24 to 2.63 Å, where Sb had 6 F at 1.85 to 1.95 Å, and lies 0.7 Å off the site, and 2 F atoms have moved 1.1 to 1.2 Å off their sites.", "At a charge of +3, +1 and −1 at least one starting structure didn't settle, or rearranged the whole cell, and is left out. The spin isn't settled, since with one unpaired electron the charge of 0 lies only about 0.06 eV higher than with three.", "These further numbers aren't settled. States at a charge of +3 and −1 aren't counted, since the whole cell rearranged. If they are counted, then by r²SCAN+rVV10's own states, at +3, +2, +1, 0, −1, −2 and −3, (0/−1) lies 2.82 eV above the valence-band top, (−1/−2) lies 2.90 eV above the valence-band top and the uncounted state at a charge of +3 misses being stable by 1.66 eV.", "Each charge's spin was chosen at a k-point that splits degenerate levels, and in PBEsol unless another came close there, so a higher one may be the true one. At a charge of +2 it has moved so far that it is really an interstitial beside a vacancy. Only the nearest neighbours are listed, so longer bonds may be left out.", "The remaining notes are on the crystal's structure and ground state.", "The crystal's relaxation moved far from the starting structure."], "on_the_method": {"known_error": "This sort of defect wasn't checked systematically, but donors' levels deeper than 0.1 eV were 0.4 eV from measured ones on average, and anion vacancies' 0.6 eV; formation energies were 0.5 eV off for Schottky and Frenkel pairs, nearly all in halides, and a like calculation of neutral oxygen vacancies was 0.8 eV off."}}, "run_times": {"this_property": ["Our DFT code, r²SCAN single point (15 atoms, 48 k-points): 12 s on 4 vCPUs (AMD EPYC).", "Our DFT code, r²SCAN single point (15 atoms, 216 k-points): 10 s on 16 vCPUs (AMD EPYC).", "Our DFT code, r²SCAN single point with band energies (15 atoms, 48 k-points, bands at 175 k-points): 14 s on 16 vCPUs (AMD EPYC).", "Our DFT code, r²SCAN single point with band energies (15 atoms, 48 k-points, bands at 15 k-points): 13 s on 4 vCPUs (AMD EPYC).", "Our DFT code, HSE06 single point with band energies (15 atoms, 32 k-points, bands at 3 k-points): 63 s on 16 vCPUs (AMD EPYC).", "Our DFT code, r²SCAN single point with band energies (15 atoms, 96 k-points, bands at 4 k-points): 14 s on 4 vCPUs (AMD EPYC).", "Our DFT code, r²SCAN DFPT Γ-point phonons, permittivity and Born charges with their ground state (15 atoms, 48 k-points, further k-points of its own for the field's response): 33 s on 16 vCPUs (Intel Xeon).", "pydefect, finite-size charge corrections, 24 runs: 2 to 3 s each on 4 vCPUs, summing to 55 s.", "Its runs, timed or not, include those on the perfect crystal, and any on an element, but not those behind its hull of competing phases."]}}